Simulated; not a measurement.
{"formula": "In3NpCl6", "space_group": "P2_1/c", "property": "orbital make-up of the electronic states", "method": {"name": "r²SCAN+U (U = 1 eV on Np), with Löwdin's projections of the states", "program": "dft", "known_error": "We haven't tested it with a U on an f shell, and without a U another choice of orbitals often changes a share by 10 to 60% of itself, and typically moves a centre by 0.1 eV, or by 0.3 for an early metal's d and 0.7 for a metal's p."}, "notes": ["The DFT code projects the states on free atoms' orbitals, made orthogonal by Löwdin's method, and our own script averages over energy, so counts and shares are approximate.", "A shell's centre is the mean energy of the middle 80% of its filled states, over all its element's atoms, and its marks are the means around their 10% and 90% points. Its count includes its share of the bonds, so a formally empty shell has one too.", "Energies are from the valence-band top, and states are counted down to −12 eV, or −17 for In 5s, In 5p, Np 6d and Cl 3p. A shell may have gaps between its marks, so its centre is a mean and needn't be a level. Weight in a distant band can pull a mark far out, and the centre too.", "The U lowers the filled states of the shell that it acts on and raises the empty ones, so these figures depend on its size.", "In reality the 5f states of Np are much changed by spin–orbit coupling and by correlation, which are left out, so their figures are only a rough guide.", "The shares of the highest filled and the lowest empty state are means over any states that are degenerate with them. Those within 0.3 eV can differ, since a flatter band nearby can outweigh that state.", "The rest of the states lies in shells that aren't named, such as most elements' outer s, or in no orbital, as between the atoms. Most metals' empty p shells aren't projected on, so their neighbours' counts and shares take in part of that weight.", "The d shell of Np is wide enough to take in part of the neighbours' states, so its weight in the filled states can be too high.", "These states are calculated without spin–orbit coupling, which would split In 5p.", "The remaining notes are on the crystal's structure and ground state.", "The ground state's moments on neptunium are the spins alone, without the orbital moments that spin–orbit coupling brings. The real moments on neptunium, and their order, may be quite different, or they may vanish.", "With spin–orbit coupling a gap in r²SCAN+U is usually too narrow, so it needn't be nearer the real one than the gap without.", "r²SCAN+U can choose the wrong magnetic order, or give one to a crystal that really has none."], "caution": "The crystal's structure or ground state is in some doubt; see the notes after the results.", "structure": {"cell": {"a": 7.335, "b": 8.452, "c": 12.243, "beta": 120.89}, "sites": [["In", "2a", 0, 0, 0], ["In", "4e", 0.201, 0.0736, 0.7339], ["Np", "2d", 0.5, 0, 0.5], ["Cl", "4e", 0.1401, 0.1538, 0.4645], ["Cl", "4e", 0.256, 0.7308, 0.4161], ["Cl", "4e", 0.422, 0.0745, 0.2602]], "relaxed_in": "r²SCAN+U (U = 1 eV on Np)", "starting_structure": "a calculated one from the Open Quantum Materials Database"}, "values": {"filled_shells": {"In 5s": {"electrons_per_atom": 1.9, "centre_eV": -2.65, "lower_mark_eV": -5.1, "upper_mark_eV": -1.0}, "In 5p": {"electrons_per_atom": 0.7, "centre_eV": null, "lower_mark_eV": null, "upper_mark_eV": -2.2}, "Np 6d": {"electrons_per_atom": 1.6, "centre_eV": null, "lower_mark_eV": null, "upper_mark_eV": -2.5}, "Np 5f": {"electrons_per_atom": 4.2, "centre_eV": -0.33, "lower_mark_eV": -2.0, "upper_mark_eV": -0.1}, "Cl 3p": {"electrons_per_atom": 5.4, "centre_eV": -3.3, "lower_mark_eV": -4.5, "upper_mark_eV": -2.1}}, "shares_within_0.3_eV_of_the_valence_band_top_percent": {"Np 5f": 87, "Cl 3p": 10, "In 5s": 2, "In 5p": 1, "the rest": 1}, "shares_within_0.3_eV_of_the_conduction_band_bottom_percent": {"Np 5f": 53, "In 5p": 36, "Cl 3p": 3, "Np 6d": 2, "In 5s": 1, "the rest": 5}, "shares_of_the_highest_filled_state_percent": {"Np 5f": 81, "Cl 3p": 15, "In 5s": 4, "the rest": 1}, "shares_of_the_lowest_empty_state_percent": {"In 5p": 67, "Np 6d": 9, "Np 5f": 8, "In 5s": 4, "Cl 3p": 3, "the rest": 9}, "other_spins_edge_below_the_valence_band_top_eV": 0.77, "other_spins_edge_above_the_conduction_band_bottom_eV": 0.07, "top_and_bottom_have_opposite_spins": false}, "ground_state": {"method": "r²SCAN+U", "program": "dft", "energy_above_hull_meV_per_atom": 45, "magnetic_order": "ferromagnetic", "kind_of_order_is_decided_in_this_method": false}, "notes_on_the_results": {"notes": ["Part of In 5p lies far down, among the s bands, which pull its lower mark down to −15.4 eV, and can pull its centre too, which comes out at −5.22 eV, so neither is given as a value.", "Part of Np 6d lies far down, among the s bands, which pull its lower mark down to −15.5 eV, and can pull its centre too, which comes out at −5.81 eV, so neither is given as a value.", "The remaining notes are on the crystal's structure and ground state.", "The magnetic order is undecided, since the lowest states are too close to rank with confidence. The spins lie 7.3 Å or more apart and hardly couple, so they would be paramagnetic at all but the lowest temperatures.", "The gap depends on the order: in r²SCAN+U and on the same k-points, another state, with opposed spins and no net moment, has a gap that is 0.09 eV wider.", "The electrons with a U may settle in several states, and this is the lowest that a search found in this cell."]}, "run_times": {"this_property": ["r²SCAN+U single point with density of states (20 atoms, 36 k-points, 336-point k-mesh for the density of states, spin-polarised): 3.9 min on 16 vCPUs (Intel Xeon)."]}}